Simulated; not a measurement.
{"formula": "EuAg2SnSe4", "space_group": "I222", "property": "Bader charges", "method": {"name": "r²SCAN+rVV10, with Bader's analysis of the density", "program": "our DFT code", "known_error": "In our tests on over 100 crystals, our DFT code's and VASP's mean charges of an element differed by 0.01 e in the median, and by about 0.3 e at most, in perchlorates, where our DFT code's match a calculation with all the electrons."}, "notes": ["A Bader charge is not an oxidation state: in a salt it's usually smaller, and in an alloy it also counts how the atoms share the space.", "Our own script averages the atoms' charges, and gives any maximum of the density on a bond between two like atoms of a non-metal or metalloid to those atoms.", "The values leave out spin–orbit coupling.", "The remaining notes are on the crystal's structure and ground state.", "r²SCAN can make the volume of a compound of divalent Eu 5% too small.", "r²SCAN puts europium's filled 4f states too high, so the real gap may be much wider than r²SCAN's.", "r²SCAN+rVV10 can choose the wrong magnetic order, or give one to a crystal that really has none."], "caution": "The crystal's structure or ground state is in some doubt; see the notes after the results.", "structure": {"cell": {"a": 7.207, "b": 7.322, "c": 7.861}, "sites": [["Ag", "4i", 0, 0, 0.3139], ["Eu", "2b", 0.5, 0, 0], ["Sn", "2d", 0, 0.5, 0], ["Se", "8k", 0.2048, 0.2981, 0.1832]], "relaxed_in": "r²SCAN+rVV10", "starting_structure": "a calculated one, made by putting other elements into a structure from the Materials Project or the Crystallography Open Database and relaxing it with the learned potential PET-OMat"}, "values": {"mean_charges_e": {"Ag": 0.29, "Eu": 1.53, "Sn": 1.26, "Se": -0.84}, "mean_basin_volumes_Å3": {"Ag": 21.6, "Eu": 22.2, "Sn": 19.2, "Se": 30.7}}, "ground_state": {"method": "r²SCAN+rVV10", "program": "our DFT code", "energy_above_hull_meV_per_atom": 43, "magnetic_order": "antiferromagnetic", "kind_of_order_is_decided_in_this_method": false}, "notes_on_the_results": {"notes": ["The remaining notes are on the crystal's structure and ground state.", "The magnetic order is undecided, since the lowest states are too close to rank with confidence."]}, "run_times": {"this_property": ["Our DFT code, r²SCAN+rVV10 single point with Bader charges (16 atoms, 250 k-points, spin-polarised): 2.2 min on 16 vCPUs (Intel Xeon)."]}}